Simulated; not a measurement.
{"formula": "La3AlS6", "space_group": "Cmc2_1", "property": "core-level shift in X-ray photoemission", "of": {"line": "Al 2p", "reference": "aluminium, in space group 225"}, "method": {"name": "r²SCAN without spin–orbit coupling, with a core electron taken out of one atom in a supercell of 40 atoms, and the valence electrons relaxed (ΔSCF). Our own script subtracts the reference crystal's result", "program": "VASP 6.6.1, with our DFT code and pydefect 0.10.1 for a charged supercell's images", "known_error": "In our tests on 31 lines of mostly covalent crystals with a gap and no oxygen or halogen, it missed the measured shifts by 0.3 eV on average, usually too high, and by about 0.9 in diamond, AlN and ZnS, while in ionic oxides most shifts were about 1 eV too high."}, "notes": ["The hole leaves the supercell charged. The screening part includes a correction of +0.37 eV for its periodic images, with the electrons' permittivity of 5.4 to 5.6 that our DFT code gives in r²SCAN.", "Counted from the valence band's top, as the known error's measurements of such crystals are too, a shift tells as much of that top as of the atom's charge. Counted from the Fermi level, as most spectra are, the line would lie higher by up to that top's real distance from the conduction band. The top is r²SCAN's, whose error differs between kinds of state, so a small shift between two crystals with unlike tops may be the functional's.", "A positive shift is a higher binding energy than the reference's. The initial-state part is from the level's depth in the ground state, and the screening part is positive where the hole is screened less well than in the reference. Satellites, vibrations and surfaces are left out.", "The level's depth is from the crystal's own cell, and the screening part from two runs of the supercell with the same settings, with the hole and without. There the hole's atom is a species of its own, and the others may have softer PAW files.", "The reference was calculated at its measured structure.", "The remaining notes are on the crystal's structure and ground state.", "The gap in r²SCAN+rVV10 is typically 20 to 30% too narrow, by our tests."], "values": {"binding_energy_from_the_valence_band_top_eV": 72.81, "binding_energy_shift_eV": 0.11, "initial_state_part_eV": -1.09, "screening_part_eV": 1.2, "counted_from": "the valence band's top", "reference_counted_from": "the Fermi level"}, "structure": {"cell": {"a": 11.137, "b": 13.865, "c": 6.699}, "sites": [["La", "4a", 0, 0.1043, 0], ["La", "8b", 0.1857, 0.3983, 0.07], ["Al", "4a", 0, 0.3037, 0.6166], ["S", "4a", 0, 0.2841, 0.2827], ["S", "4a", 0, 0.4567, 0.744], ["S", "8b", 0.1596, 0.2391, 0.7747], ["S", "8b", 0.1606, 0.0219, 0.2862]], "relaxed_in": "r²SCAN+rVV10", "starting_structure": "a calculated one from the Open Quantum Materials Database"}, "ground_state": {"method": "r²SCAN+rVV10", "program": "our DFT code", "energy_above_hull_meV_per_atom": 18, "magnetic_order": "none"}, "run_times": {"this_property": ["Our DFT code, r²SCAN DFPT permittivity and Born charges with their ground state (20 atoms, 48 k-points, further k-points of its own for the field's response): 38 s on 16 vCPUs (Intel Xeon).", "pydefect, image-charge correction: 1 s on 4 vCPUs (AMD EPYC).", "Its runs, timed or not, include those on its reference."]}}